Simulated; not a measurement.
{"formula": "La3Rh4Ga4", "space_group": "I-43m", "property": "Bader charges", "method": {"name": "r²SCAN, with Bader's analysis of the density", "program": "our DFT code", "known_error": "In our tests on over 100 crystals, our DFT code's and VASP's mean charges of an element differed by 0.01 e in the median, and by about 0.3 e at most, in perchlorates, where our DFT code's match a calculation with all the electrons."}, "notes": ["A Bader charge is not an oxidation state: in a salt it's usually smaller, and in an alloy it also counts how the atoms share the space.", "Our own script averages the atoms' charges, and gives any maximum of the density on a bond between two like atoms of a non-metal or metalloid to those atoms.", "Electrons between the atoms, as in an electride, count as an atom's unless the density has a maximum there."], "structure": {"cell": {"a": 7.694}, "sites": [["La", "6b", 0, 0.5, 0.5], ["Rh", "8c", 0.129, 0.129, 0.129], ["Ga", "8c", 0.3088, 0.3088, 0.3088]], "relaxed_in": "r²SCAN", "starting_structure": "a calculated one from the Alexandria database"}, "values": {"mean_charges_e": {"La": 1.44, "Rh": -0.98, "Ga": -0.1}, "mean_basin_volumes_Å3": {"La": 23.4, "Rh": 21.1, "Ga": 18.3}}, "ground_state": {"method": "r²SCAN", "program": "our DFT code", "energy_above_hull_meV_per_atom": 46, "magnetic_order": "none"}, "run_times": {"this_property": ["Our DFT code, r²SCAN single point with Bader charges (11 atoms, 8×8×8 k-mesh): 46 s on 4 vCPUs (Intel Xeon)."]}}